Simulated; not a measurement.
{"formula": "Sr2Pt2Ga3Sn", "space_group": "Cm", "property": "plasma frequency and Fermi velocity", "method": {"name": "r²SCAN", "program": "The DFT code and BoltzTraP2 26.3.1", "known_error": "In our tests on 28 metals, its plasma frequencies missed the measured ones by 13% in the median and were mostly too high, most of all in the magnets Fe and FeSn, at 1.7 and 2.6 times the measured."}, "notes": ["BoltzTraP2 interpolated the bands from 2248 irreducible k-points. The sums over the Fermi surface are at 300 K, without spin–orbit coupling. The plasma frequency is Drude's, unscreened. All electrons are taken to have one mean free path λ, which isn't calculated. Correlations that make electrons heavier are left out."], "structure": {"cell": {"a": 11.476, "b": 4.277, "c": 7.318, "beta": 90.41}, "sites": [["Sr", "2a", 0, 0, 0], ["Sr", "2a", 0.1176, 0, 0.5182], ["Pt", "2a", 0.2706, 0, 0.0133], ["Pt", "2a", 0.8352, 0, 0.5271], ["Ga", "2a", 0.3873, 0, 0.7134], ["Ga", "2a", 0.72, 0, 0.8284], ["Ga", "2a", 0.724, 0, 0.2092], ["Sn", "2a", 0.4058, 0, 0.3207]], "relaxed_in": "r²SCAN", "starting_structure": "a calculated one from the Open Quantum Materials Database"}, "values": {"plasma_frequency_eV": 4.19, "rms_fermi_velocity_1e5_m_per_s": 6.1, "resistivity_times_mean_free_path_1e-16_ohm_m2": 18.2, "lowest_plasma_frequency_eV": 3.54, "highest_plasma_frequency_eV": 5.13, "resistivity_times_mean_free_path_along_best_axis_1e-16_ohm_m2": 13.0, "resistivity_times_mean_free_path_along_worst_axis_1e-16_ohm_m2": 23.7}, "ground_state": {"method": "r²SCAN", "program": "dft", "energy_above_hull_meV_per_atom": 41, "magnetic_order": "none"}, "notes_on_the_results": {"notes": ["The plasma frequency is 5.13 eV along b, 3.70 at 12° from the normal to the ab plane and 3.54 at 12° from a, with a root mean square of 4.19. On their own k-mesh, these sums have 0.40 states per eV and atom at the Fermi level.", "The resistivity times λ is 13.0 × 10⁻¹⁶ Ω m² along b, 21.7 at 19° from the normal to the bc plane and 23.7 at 19° from c, with a harmonic mean of 18.2."]}, "run_times": {"this_property": ["r²SCAN single point with band energies, 8 runs (8 atoms, 240 k-points): from 13 s (bands at 112 k-points) to 37 s (bands at 1,124 k-points) on 16 vCPUs (AMD EPYC), summing to 3.8 min.", "BoltzTraP2, band interpolation and Boltzmann transport, 4 runs (8 atoms): from 5 s (5 bands, 112 irreducible k-points) to 22 s (6 bands, 2,248 irreducible k-points) on 4 vCPUs (AMD EPYC), summing to 41 s.", "Together these used 63 vCPU-minutes."]}}